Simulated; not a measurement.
{"formula": "Ba2AuInO4", "space_group": "P4/mmm", "property": "phonon spectrum", "method": {"name": "harmonic phonons by finite displacements in r²SCAN", "program": "Our DFT code for the forces and phonopy 4.13 for the interpolation, with our own scripts for the force constants and sums", "known_error": "In our tests of r²SCAN, 11 of 136 crystals with a measured structure had an imaginary mode, and in 7 crystals whose lowest mode was at 20i to 73i cm⁻¹, VASP's lay within 9 cm⁻¹ of it."}, "notes": ["The force constants are from frozen waves at 7 distinct wavevectors, on a superlattice that is at least 11 Å across.", "The LO–TO splitting is from Born charges and ε∞ found by perturbation theory in our DFT code with r²SCAN.", "The optical frequencies at Γ are without the shift of the longitudinal modes.", "The zone's boundary is listed only where a wave doubles the cell.", "The dispersion's lines are in the reciprocal axes of the conventional cell, and run from Γ up to the wave that doubles the primitive cell. A point with * is interpolated, which is least sure for the lowest branches, and can make a real mode imaginary. At ζ = 0 the longitudinal modes have their shift for that direction.", "A negative frequency is an imaginary one.", "The values leave out spin–orbit coupling.", "The remaining notes are on the crystal's structure and ground state.", "The gap of an oxide of Zn, Cd, In or tetravalent Sn in r²SCAN is often half the real one."], "caution": "Some of these results are doubtful; see the notes after them.", "values": {"has_imaginary_modes": true, "most_imaginary_frequency_cm-1": -61, "most_imaginary_at": "A", "highest_frequency_cm-1": 747, "optical_frequencies_at_gamma_cm-1": [61, 61, 71, 71, 99, 99, 109, 129, 129, 138, 150, 177, 177, 195, 227, 227, 289, 582, 653, 661, 661], "highest_longitudinal_frequency_at_gamma_cm-1": 692, "frequencies_at_zone_boundary_cm-1": {"A": [-61, 44, 44, 71, 71, 91, 94, 94, 104, 107, 140, 140, 147, 148, 148, 256, 256, 270, 270, 371, 484, 540, 628, 747], "M": [-61, 16, 16, 56, 56, 83, 91, 91, 97, 108, 108, 114, 147, 189, 189, 250, 250, 270, 270, 371, 484, 571, 609, 745], "Z": [9, 9, 53, 53, 72, 72, 83, 83, 86, 97, 138, 140, 140, 148, 177, 177, 196, 227, 227, 393, 653, 660, 660, 666], "R": [46, 58, 68, 70, 71, 88, 102, 105, 105, 120, 144, 160, 163, 181, 199, 237, 239, 242, 316, 343, 537, 635, 662, 704], "X": [52, 63, 63, 66, 66, 72, 83, 87, 108, 135, 136, 142, 165, 199, 218, 220, 240, 242, 309, 344, 570, 607, 662, 702]}, "dispersion_cm-1": {"(ζ, 0, 0)": {"ζ = 0": [0, 0, 0, 61, 71, 71, 77, 99, 99, 109, 129, 138, 145, 150, 177, 189, 195, 227, 289, 322, 582, 653, 661, 692], "ζ = 1/8*": [-9, 24, 42, 62, 71, 72, 85, 91, 105, 111, 130, 131, 152, 163, 180, 194, 202, 229, 290, 325, 581, 642, 661, 697], "ζ = 1/4*": [17, 42, 58, 65, 69, 72, 83, 106, 107, 119, 123, 133, 158, 188, 198, 205, 213, 233, 296, 331, 577, 624, 661, 702], "ζ = 3/8*": [44, 50, 62, 67, 70, 71, 80, 97, 110, 130, 130, 139, 163, 196, 215, 217, 228, 239, 304, 340, 572, 612, 662, 702], "ζ = 1/2": [52, 63, 63, 66, 66, 72, 83, 87, 108, 135, 136, 142, 165, 199, 218, 220, 240, 242, 309, 344, 570, 607, 662, 702]}, "(ζ, ζ, 0)": {"ζ = 0": [0, 0, 0, 61, 71, 71, 77, 99, 99, 109, 129, 138, 145, 150, 177, 189, 195, 227, 289, 322, 582, 653, 661, 692], "ζ = 1/8*": [9, 36, 49, 63, 70, 73, 86, 94, 98, 120, 125, 140, 154, 164, 180, 204, 209, 222, 290, 332, 579, 637, 645, 711], "ζ = 1/4*": [39, 52, 53, 59, 74, 76, 91, 92, 108, 113, 123, 141, 157, 180, 200, 227, 229, 231, 286, 351, 575, 595, 621, 732], "ζ = 3/8*": [29, 50, 56, 58, 74, 81, 88, 96, 98, 103, 107, 113, 152, 185, 201, 245, 256, 256, 264, 366, 523, 572, 612, 742], "ζ = 1/2": [-61, 16, 16, 56, 56, 83, 91, 91, 97, 108, 108, 114, 147, 189, 189, 250, 250, 270, 270, 371, 484, 571, 609, 745]}, "(0, 0, ζ)": {"ζ = 0": [0, 0, 0, 61, 61, 71, 71, 99, 99, 118, 129, 129, 138, 158, 177, 177, 195, 227, 227, 392, 653, 661, 661, 664], "ζ = 1/8*": [0, 0, 26, 60, 60, 71, 71, 96, 96, 117, 131, 131, 137, 157, 177, 177, 196, 227, 227, 392, 653, 661, 661, 664], "ζ = 1/4*": [4, 4, 50, 57, 57, 71, 71, 90, 90, 114, 135, 135, 135, 155, 177, 177, 196, 227, 227, 392, 653, 661, 661, 665], "ζ = 3/8*": [7, 7, 55, 55, 72, 72, 72, 85, 85, 106, 136, 139, 139, 151, 177, 177, 196, 227, 227, 392, 653, 660, 660, 666], "ζ = 1/2": [9, 9, 53, 53, 72, 72, 83, 83, 86, 97, 138, 140, 140, 148, 177, 177, 196, 227, 227, 393, 653, 660, 660, 666]}}, "density_of_states": {"bin_width_cm-1": 40, "percent_of_modes": [2, 20, 20, 11, 9, 8, 5, 3, 3, 1, 0, 0, 0, 2, 3, 5, 2, 2, 2], "percent_imaginary": 0.1}, "mean_frequency_cm-1": null, "zero_point_energy_meV_per_atom": null, "vibrational_entropy_J_per_K_mol_atoms": null, "isochoric_heat_capacity_J_per_K_mol_atoms": null}, "structure": {"cell": {"a": 4.158, "c": 8.535}, "sites": [["Ba", "2g", 0, 0, 0.2753], ["Au", "1c", 0.5, 0.5, 0], ["In", "1d", 0.5, 0.5, 0.5], ["O", "2e", 0, 0.5, 0.5], ["O", "2h", 0.5, 0.5, 0.2343]], "relaxed_in": "r²SCAN", "starting_structure": "a calculated one, made by putting other elements into a structure from the Materials Project or the Crystallography Open Database and relaxing it with the learned potential PET-OMat"}, "ground_state": {"method": "r²SCAN", "program": "our DFT code", "energy_above_hull_meV_per_atom": 0, "magnetic_order": "none"}, "notes_on_the_results": {"notes": ["There are imaginary modes at 2 of the 7 wavevectors that were calculated. The lowest calculated mode is 61i cm⁻¹ at A. It has 100% of its kinetic energy on O, and moves the atoms mostly perpendicular to c. O moves furthest. So the crystal would distort at 0 K, unless zero-point motion prevents it. Heat can make such a structure stable, which harmonic phonons can't show.", "The sums over the modes don't count as values, since they need every mode to be real. With every imaginary mode, which is 0.1% of all, taken as a real one of the same size, the sums over the zone give a mean frequency of 226 cm⁻¹, a zero-point energy of 42.0 meV per atom, and at 298 K an entropy of 33.2 and a heat capacity of 21.8 J/(K·mol of atoms). The lowest gap in the spectrum runs from 393 to 484 cm⁻¹."]}, "run_times": {"this_property": ["Our DFT code, r²SCAN single point, 11 runs (8 atoms, 144 k-points): 10 to 31 s each on 4 vCPUs (AMD EPYC), summing to 4.9 min.", "Our DFT code, r²SCAN single point, 27 runs: from 10 s (16 atoms, 72 k-points) to 30 s (32 atoms, 36 k-points) on 16 vCPUs (AMD EPYC), summing to 7.8 min.", "Our DFT code, r²SCAN DFPT permittivity and Born charges with their ground state (8 atoms, 100 k-points, further k-points of its own for the field's response): 40 s on 4 vCPUs (AMD EPYC).", "phonopy, phonon spectrum and thermal properties from given force constants (8 atoms): 3 s on 4 vCPUs (AMD EPYC).", "phonopy, phonon density of states from given force constants (8 atoms): 2 s on 4 vCPUs (AMD EPYC).", "phonopy, phonon dispersion from given force constants (8 atoms): 2 s on 4 vCPUs (AMD EPYC).", "Together these used 2.4 vCPU-hours."]}}